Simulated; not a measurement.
{"formula": "Ge7Si25", "space_group": "P1", "property": "Seebeck coefficient against doping and temperature", "of": {"carriers": "electrons"}, "method": {"name": "Boltzmann equation at a constant relaxation time, on HSE06's bands with spin–orbit coupling, as our own script fitted them to its levels and r²SCAN's", "program": "The DFT code and BoltzTraP2 26.3.1", "known_error": "In our tests on 16 doped crystals with gaps under 1 eV in r²SCAN, it missed 66 measured coefficients by 20 μV/K in the median, and nine in ten by under 70. Our checks add no k-points between the lines that a note describes, so a value can occasionally be off by several times what they show, above all where many bands cross near an edge, as in a supercell."}, "notes": ["Each mass is that of one parabolic band with as many electrons and the same conductivity or Seebeck coefficient. Those are of the electrons alone, and count the undoped crystal's own among them.", "The values without an axis are for grains of all orientations side by side. In so low a symmetry the axes are the conductivity's principal ones, which are found anew at each doping and temperature.", "While one sign of carrier conducts, the coefficient depends on how the relaxation time changes with energy, and not on its length. The second set of values has scattering in proportion to the density of states, which in doped crystals missed measurements by more, nearly always falling short, and sometimes had the wrong sign.", "The highest power factor is sought among the dopings of 10¹⁷ to 10²¹ per cm³ that give the coefficient the carriers' own sign, and leave the Fermi level within 0.5 eV of the gap.", "Doping only moves the Fermi level in the static crystal's bands, which is crude at 10²¹ per cm³. Phonon drag and polarons are left out, and whether the crystal can be so doped or so heated isn't calculated."], "caution": "Some of these results are doubtful; see the notes after them.", "values": {"net_doping_per_cm3": [1e+18, 1e+19, 1e+20, 1e+21], "seebeck_coefficient_microvolt_per_K": {"300 K": [-494, -299, -124, -37], "600 K": [-590, -392, -205, -72], "900 K": [-617, -451, -259, -104]}, "seebeck_coefficient_with_scattering_by_density_of_states_microvolt_per_K": {"300 K": [-430, -239, -80, -16], "600 K": [-526, -329, -146, -37], "900 K": [-546, -385, -195, -60]}, "seebeck_coefficient_by_axis_microvolt_per_K": {"best conducting": {"300 K": [-484, -290, -121, -39], "600 K": [-588, -391, -205, -77], "900 K": [-620, -453, -262, -108]}, "second": {"300 K": [-488, -293, -120, -29], "600 K": [-583, -386, -200, -79], "900 K": [-608, -443, -251, -110]}, "third": {"300 K": [-517, -319, -132, -42], "600 K": [-599, -401, -209, -60], "900 K": [-622, -458, -265, -91]}}, "conductivity_over_relaxation_time_1e18_per_ohm_m_s": {"300 K": [0.1, 1.0, 9.8, 70], "600 K": [0.092, 0.92, 8.8, 68], "900 K": [0.086, 0.83, 8.0, 66]}, "conductivity_over_relaxation_time_by_axis_1e18_per_ohm_m_s": {"best conducting": {"300 K": [0.12, 1.1, 10, 75], "600 K": [0.097, 0.97, 9.2, 74], "900 K": [0.091, 0.87, 8.4, 72]}, "second": {"300 K": [0.11, 1.1, 10, 69], "600 K": [0.097, 0.96, 9.0, 66], "900 K": [0.087, 0.84, 8.0, 65]}, "third": {"300 K": [0.082, 0.84, 9.0, 65], "600 K": [0.083, 0.83, 8.2, 64], "900 K": [0.08, 0.77, 7.5, 60]}}, "undoped_seebeck_coefficient_microvolt_per_K": {"600 K": null, "900 K": -30}, "undoped_seebeck_coefficient_with_scattering_by_density_of_states_microvolt_per_K": {"600 K": null, "900 K": null}, "undoped_seebeck_coefficient_by_axis_microvolt_per_K": {"best conducting": {"600 K": null, "900 K": -44}, "second": {"600 K": null, "900 K": -24}, "third": {"600 K": null, "900 K": null}}, "undoped_conductivity_over_relaxation_time_1e18_per_ohm_m_s": {"600 K": 0.00041, "900 K": 0.024}, "undoped_conductivity_over_relaxation_time_by_axis_1e18_per_ohm_m_s": {"best conducting": {"600 K": 0.00042, "900 K": 0.024}, "second": {"600 K": 0.00042, "900 K": 0.024}, "third": {"600 K": 0.00038, "900 K": 0.022}}, "undoped_carriers_of_each_sign_per_cm3": {"600 K": 2400000000000000.0, "900 K": 1.5e+17}, "fermi_level_above_the_conduction_band_bottom_eV": {"300 K": [-0.08, -0.01, 0.07, 0.29], "600 K": [-0.22, -0.1, 0.04, 0.28], "900 K": [-0.39, -0.21, -0.02, 0.26]}, "conductivity_mass_in_electron_masses": {"300 K": [0.27, 0.27, 0.29, 0.4], "600 K": [0.3, 0.31, 0.32, 0.42], "900 K": [0.34, 0.34, 0.35, 0.43]}, "seebeck_mass_in_electron_masses": {"300 K": [1.0, 1.0, 1.0, 1.2], "600 K": [1.1, 1.1, 1.1, 1.2], "900 K": [1.1, 1.1, 1.1, 1.3]}, "highest_power_factor_over_relaxation_time_1e10_W_per_m_K2_s": {"300 K": 15, "600 K": 42, "900 K": 74}, "doping_at_that_power_factor_per_cm3": {"300 K": 8e+19, "600 K": 3e+20, "900 K": 5e+20}, "seebeck_coefficient_at_that_power_factor_microvolt_per_K": {"300 K": -142, "600 K": -130, "900 K": -138}, "gap_of_these_bands_eV": 1.04}, "structure": {"cell": {"a": 7.762, "b": 8.677, "c": 11.642, "alpha": 107.35, "beta": 90.01, "gamma": 116.57}, "sites": [["Ge", "1a", 0, 0, 0], ["Ge", "1a", 0.0375, 0.5658, 0.1286], ["Ge", "1a", 0.309, 0.1231, 0.747], ["Ge", "1a", 0.4374, 0.3738, 0.2505], ["Ge", "1a", 0.5945, 0.1821, 0.875], ["Ge", "1a", 0.6874, 0.8759, 0.2529], ["Ge", "1a", 0.7506, 0.5036, 0], ["Si", "1a", 0.0639, 0.6243, 0.7502], ["Si", "1a", 0.0932, 0.19, 0.8745], ["Si", "1a", 0.1254, 0.2509, 0.5012], ["Si", "1a", 0.1536, 0.8068, 0.6235], ["Si", "1a", 0.1919, 0.8805, 0.2548], ["Si", "1a", 0.2166, 0.4372, 0.377], ["Si", "1a", 0.2522, 0.4998, 0.9981], ["Si", "1a", 0.2821, 0.0585, 0.1259], ["Si", "1a", 0.3451, 0.687, 0.8748], ["Si", "1a", 0.3745, 0.7493, 0.5008], ["Si", "1a", 0.4083, 0.3161, 0.6234], ["Si", "1a", 0.4684, 0.9411, 0.38], ["Si", "1a", 0.499, 0.9956, 0.0025], ["Si", "1a", 0.5281, 0.5622, 0.1241], ["Si", "1a", 0.5626, 0.6259, 0.7488], ["Si", "1a", 0.6278, 0.2527, 0.5021], ["Si", "1a", 0.657, 0.8115, 0.6237], ["Si", "1a", 0.7219, 0.4376, 0.3766], ["Si", "1a", 0.7805, 0.0645, 0.1269], ["Si", "1a", 0.815, 0.1227, 0.7478], ["Si", "1a", 0.8432, 0.6866, 0.8707], ["Si", "1a", 0.8755, 0.748, 0.5001], ["Si", "1a", 0.9077, 0.3129, 0.6261], ["Si", "1a", 0.9374, 0.3735, 0.2525], ["Si", "1a", 0.9726, 0.9389, 0.3784]], "relaxed_in": "r²SCAN", "starting_structure": "a calculated one from the Open Quantum Materials Database"}, "ground_state": {"method": "r²SCAN", "program": "dft", "energy_above_hull_meV_per_atom": 6, "magnetic_order": "none"}, "notes_on_the_results": {"notes": ["The bands are r²SCAN's, corrected by a fit to HSE06's own levels at 36 k-points. Near the edges the fit misses a point that is left out of it by about 4 meV, on average.", "The bands have a gap of 1.04 eV, against a gap of 0.70 eV in r²SCAN with spin–orbit coupling.", "Within 0.3 eV of their bottom, the conduction bands have minima at a point near k = (0, 0, 0.33) (2 valleys), at a point near k = (0.17, −0.42, 0.42) (2 valleys, 0.02 eV higher), at a point near k = (0.15, 0.27, −0.42) (2 valleys, 0.02 eV higher), at the zone-boundary point k = (0, 0, 0.5) (one valley, 0.06 eV higher) and further off at other points. Here k is in the reciprocal axes of the conventional cell. Valleys with a barrier of under 15 meV between them count as one. Where two bands cross, the interpolation can make the crossing look like a valley.", "The sums count the calculated bands' states within 1.2 eV of the band edges, with BoltzTraP2's limit on the Fermi function's argument (fd._FD_XMAX) set to 60. For the second set, our script finds the mean squared velocity at each energy in bins of 0.005 meV, on up to eight randomly shifted k-meshes.", "BoltzTraP2 interpolated the bands from 1,624 k-points that symmetry leaves distinct, and misses further points near the edges by about 3 meV. The crystal's lattice planes lie up to 11.0 Å apart, so each k-point near a band edge was put on a line of 12 across the zone, at right angles to those planes. As a check, the sums were repeated with lines of half as many, and with a Fourier series that is smoother from one line to the next, each time with other random shifts. That changes the given tables of Seebeck coefficients and conductivities by 4% or less, with a coefficient's size taken as at least 86 μV/K and at most 500. Any that it changes by over 5%, or doesn't give, is null, as is an axis's coefficient wherever its conductivity is. So is any mass or power factor that rests on one, or itself changes by over 10%, or whose best doping isn't settled.", "The undoped crystal's own electrons and holes change the coefficient by 10 μV/K or more up to 10¹⁸ per cm³ at 900 K, and the second set's often at heavier doping and lower temperature too. Those values hang on the gap, and on giving electrons and holes the same relaxation time.", "The undoped values hang on the gap, and the coefficient above all on the assumption that electrons and holes have the same relaxation time. At 600 K they hold only for a perfect crystal, since a real one's defects can outnumber so few carriers. At 300 K so few carriers cross the gap that they aren't given.", "The remaining notes are on the crystal's structure and ground state.", "At its size, the gap in r²SCAN is typically 20 to 40% too narrow, by our tests, and can be under half the real one."]}, "run_times": {"this_property": ["r²SCAN+SOC single point with band energies, 12 runs (32 atoms, 48 k-points): from 63 s (bands at 7 k-points) to 3.2 min (bands at 61 k-points) on 16 vCPUs (AMD EPYC), summing to 26 min.", "Gaussian-process model of a hybrid's correction to the bands, 3 runs: 4 to 5 s each on 4 vCPUs (AMD EPYC), summing to 14 s.", "HSE06+SOC single point with band energies, 4 runs (32 atoms, 8 k-points, light settings): from 4.2 min (bands at 6 k-points) to 8.1 min (bands at 9 k-points) on 32 vCPUs (AMD EPYC), summing to 23 min.", "r²SCAN+SOC single point with band energies, 16 runs (32 atoms, 48 k-points): from 2.9 min to 14 min (both of those: bands at 68 k-points) on 16 vCPUs (Intel Xeon), summing to 2.0 h.", "BoltzTraP2, band interpolation and Boltzmann transport, 3 runs (32 atoms, 30 bands): from 76 s to 2.2 min (both of those: 1,624 irreducible k-points) on 4 vCPUs, summing to 5.6 min.", "BoltzTraP2, band interpolation and search for valleys (32 atoms, 30 bands, 532 irreducible k-points): 41 s on 4 vCPUs (Intel Xeon).", "Together these used 52 vCPU-hours."]}}